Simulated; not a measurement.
{"formula": "Na3MoO4Cl", "space_group": "P4/nmm", "property": "a U for most anions' p and metals' d shells, and the gap", "method": {"name": "ACBN0, starting from the crystal as relaxed in r²SCAN", "program": "Octopus 16.4; Quantum ESPRESSO 7.5", "run_in": "PBEsol+U by ACBN0", "as_run": ["Octopus calculated a U, less its J, for each shell below, from its own orbitals and occupations by ACBN0, self-consistently in PBEsol, without spin or spin–orbit coupling and with no atom moved."], "by_quantity": ["band gap: PBEsol with ACBN0's U's"], "in_general": "ACBN0 gives most anions' p shells and most metals' filled or filling d shells a U, from their Hartree–Fock energy, self-consistently in PBEsol without spin–orbit coupling. Its orbitals aren't orthogonalised, which can change gaps by 1 eV. A magnet starts from its ground state's order, and its orbitals' states aren't searched. On 67 crystals, four magnetic, our tests missed measured gaps by 0.5 eV on average, and by up to 2.4. Octopus calculates the U's and the bands, and Quantum ESPRESSO checks the gap with the same U's. Our own scripts read the gaps from them."}, "notes": ["Octopus calculated a U, less its J, for each shell below, from its own orbitals and occupations by ACBN0, self-consistently in PBEsol, without spin or spin–orbit coupling and with no atom moved.", "The band edges were sought on the k-mesh, and at the ground state's own edges and nearest valleys."], "structure": {"origin_choice": 2, "cell": {"a": 7.456, "c": 5.304}, "sites": [["Na", "2c", 0.25, 0.25, 0.3566], ["Na", "4d", 0, 0, 0], ["Mo", "2b", 0.75, 0.25, 0.5], ["O", "8i", 0.25, 0.5602, 0.299], ["Cl", "2c", 0.25, 0.25, 0.8415]], "relaxed_in": "r²SCAN", "starting_structure": "a measured one from the Crystallography Open Database"}, "values": {"band_gap_by_ACBN0_in_eV": 4.74, "mean_U_of_the_most_electronegative_anion's_p_shell_by_ACBN0_in_eV": 7.3}, "notes_on_the_results": {"notes": ["Hubbard U: Mo 4d 1.31, Cl 3p 3.48 and O 2p 7.34 eV. No other shell gets one. A state counts towards a U by its share on that shell, so the U is smaller, often by half, where the shell's band mixes with another.", "Band gap: those U's give 4.74 eV (Quantum ESPRESSO, which checks it, gives 4.73 eV). It is indirect, and the least direct one is 4.92 eV. In plain PBEsol, on the same structure, the gap is 4.38 eV."]}, "run_times": {"this_calculation": ["Octopus, PBEsol ACBN0 self-consistent DFT+U ground state with a second run without U (18 atoms, 16 k-points, 32×44×44 real-space grid): 27 min on 16 vCPUs (Intel Xeon)."]}}